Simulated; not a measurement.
{"formula": "RbLiSnCl4", "space_group": "P2_1/m", "property": "electric field gradients and quadrupole couplings", "method": {"name": "r²SCAN+rVV10", "program": "dft", "known_error": "In our tests on 74 crystals, 83 quadrupole couplings of various elements lay typically 10% from the measured ones, and within 25% four times in five, though small ones can be far off."}, "notes": ["The gradients are for atoms at rest. Vzz is the tensor's principal value of largest size. A coupling is the size of eQVzz/h, for the isotope's tabulated quadrupole moment Q (Stone, IAEA, INDC(NDS)-0833, 2021). A site's number counts its element's sites in the structure's order.", "Spin–orbit coupling is left out, which can move the gradients at and beside Sn. In our tests it moved some heavy elements' by next to nothing, and Bi's in Bi₂Se₃ by over half.", "The remaining notes are on the crystal's structure and ground state.", "The gap of a halide in r²SCAN+rVV10 is typically 25 to 35% too narrow, by our tests."], "caution": "Some of these results are doubtful; see the notes after them.", "values": {"sites": {"Rb": {"Vzz_1e21_V_per_m2": -2.12, "asymmetry": 0.48, "isotope": "87Rb", "quadrupole_coupling_size_MHz": 6.85, "highest_NQR_line_MHz": 3.56}, "Li": {"Vzz_1e21_V_per_m2": -0.094, "asymmetry": 0.45, "isotope": "7Li", "quadrupole_coupling_size_MHz": 0.091, "highest_NQR_line_MHz": 0.047}, "Sn": {"Vzz_1e21_V_per_m2": -9.13, "asymmetry": 0.68}, "Cl1": {"Vzz_1e21_V_per_m2": 1.41, "asymmetry": 0.9, "Vzz_axis": "at 45° to its shortest bond (to Li)", "isotope": "35Cl", "quadrupole_coupling_size_MHz": 2.78, "highest_NQR_line_MHz": 1.56}, "Cl2": {"Vzz_1e21_V_per_m2": 7.52, "asymmetry": 0.15, "Vzz_axis": "at 88° to its shortest bond (to Li)", "isotope": "35Cl", "quadrupole_coupling_size_MHz": 14.8, "highest_NQR_line_MHz": 7.45}, "Cl3": {"Vzz_1e21_V_per_m2": 7.78, "asymmetry": 0.29, "Vzz_axis": "at 77° to its shortest bond (to Li)", "isotope": "35Cl", "quadrupole_coupling_size_MHz": 15.4, "highest_NQR_line_MHz": 7.8}}}, "structure": {"cell": {"a": 6.634, "b": 6.897, "c": 9.025, "beta": 110.93}, "sites": [["Rb", "2e", 0.236, 0.25, 0.4511], ["Li", "2e", 0.7348, 0.25, 0.8143], ["Sn", "2e", 0.2841, 0.25, 0.9839], ["Cl", "2e", 0.8995, 0.25, 0.6365], ["Cl", "2e", 0.9526, 0.25, 0.081], ["Cl", "4f", 0.4967, 0.0097, 0.2175]], "relaxed_in": "r²SCAN+rVV10", "starting_structure": "a calculated one from the Alexandria database"}, "ground_state": {"method": "r²SCAN+rVV10", "program": "dft", "energy_above_hull_meV_per_atom": 56, "magnetic_order": "none"}, "notes_on_the_results": {"notes": ["By Löwdin's projections, Cl1's p orbital along the axis of Vzz holds 1.89 electrons, and the two across it 1.93 each on average; Cl2's p orbital along the axis of Vzz holds 1.74 electrons, and the two across it 1.92 each on average; Cl3's p orbital along the axis of Vzz holds 1.75 electrons, and the two across it 1.91 each on average. These counts move charge from anions to cations, so they compare only between sites with like neighbours, and to about 0.03 electron. In our tests an imbalance of under 0.2 electron followed the gradient poorly.", "Where the asymmetry is near 1, Vzz's sign and axis say little."]}, "run_times": {"this_property": ["r²SCAN+rVV10 single point with electric field gradients (14 atoms, 96 k-points): 11 s on 16 vCPUs (Intel Xeon).", "r²SCAN+rVV10 single point (14 atoms, 96 k-points): 6 s on 16 vCPUs (AMD EPYC).", "Together these used 4.5 vCPU-minutes."]}}